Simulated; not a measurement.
{"formula": "Sr6Sn2NF", "space_group": "Fm-3m", "property": "relaxed structure and formation energy", "method": {"name": "r²SCAN+rVV10", "program": "dft", "known_error": "On compounds with a large volume per atom in our tests, it missed measured formation enthalpies by 0.06 eV per atom and volumes by 1.7% on average. Its competing phases and elements may have used one too. Put on one zero, their energies agreed within 0.13 meV per atom in nine of ten, but about one magnetic run in fifty ended in another state."}, "notes": ["A learned potential took the relaxation's first steps, and DFT finished it. No distortion of lower symmetry was looked for, except any that an order of spins or orbitals brings, so the crystal may be unstable against one.", "The values with spin–orbit coupling rest on a further run, with no atom moved. All the others leave it out.", "The hull is built from a list of measured and predicted phases of these elements, in the same method. Most of those were relaxed by a learned potential and then loosely by DFT, which in a few left the potential's cell as it was.", "Our list of phases has no other structure of this formula, so none was compared.", "The relaxed crystal is itself among the listed phases, one from the Materials Project.", "Its two gaps alone don't show whether spin–orbit coupling has inverted the bands.", "With spin–orbit coupling a gap in r²SCAN+rVV10 is usually too narrow, unless the bands are inverted, so it needn't be nearer the real one than the gap without."], "caution": "Some of these results are doubtful; see the notes after them.", "structure": {"cell": {"a": 10.383}, "sites": [["Sr", "24e", 0.2422, 0, 0], ["Sn", "8c", 0.25, 0.25, 0.25], ["N", "4a", 0, 0, 0], ["F", "4b", 0.5, 0.5, 0.5]], "relaxed_in": "r²SCAN+rVV10", "before_relaxation": {"source": "a calculated one from the Materials Project", "space_group": "Fm-3m", "cell": {"a": 10.507}, "sites": [["Sr", "24e", 0.2415, 0, 0], ["Sn", "8c", 0.25, 0.25, 0.25], ["N", "4a", 0, 0, 0], ["F", "4b", 0.5, 0.5, 0.5]]}}, "values": {"formation_energy_eV_per_atom": -1.384, "energy_above_hull_meV_per_atom": 0, "cohesive_energy_eV_per_atom": 3.81, "band_gap_eV": 0.17, "gap_is_direct": true, "least_direct_gap_eV": 0.17, "density_g_per_cm3": 4.72, "volume_Å3_per_atom": 27.98, "magnetic_order": "none", "formation_energy_with_spin_orbit_eV_per_atom": -1.384, "band_gap_with_spin_orbit_eV": 0.06, "least_direct_gap_with_spin_orbit_eV": 0.06, "dimensions_of_bonding": 3, "is_polar": false, "nearest_neighbours_Å": {"Sr–N": 2.51, "Sr–F": 2.68, "Sr–Sn": 3.67}, "neighbours": {"Sr": "1 N at 2.51 Å, 1 F at 2.68 Å (N–Sr–F 180°), 4 Sr at 3.56 Å and 4 Sn at 3.67 Å", "Sn": "12 Sr at 3.67 Å [cuboctahedron]", "N": "6 Sr at 2.51 Å [NSr₆ octahedron]", "F": "6 Sr at 2.68 Å [FSr₆ octahedron]"}, "lowest_mixture_of_other_formulas": [{"formula": "Sr9Sn3N2", "space_group": "P-3m1", "share_of_atoms": 0.7, "formation_energy_eV_per_atom": -0.829, "structure_is_from": "Alexandria"}, {"formula": "SrF2", "space_group": "Fm-3m", "share_of_atoms": 0.15, "formation_energy_eV_per_atom": -4.284, "structure_is_from": "the Materials Project"}, {"formula": "Sr2Sn", "space_group": "Pnma", "share_of_atoms": 0.15, "formation_energy_eV_per_atom": -0.77, "structure_is_from": "the Materials Project"}], "energy_above_that_mixture_meV_per_atom": -46}, "notes_on_the_results": {"notes": ["With a gap as narrow as this crystal's, r²SCAN+rVV10 can put the wrong valley lowest, as it does in Ge.", "The formation energy is relative to fcc Sr (ferromagnetic in r²SCAN+rVV10, unlike the real metal; the moments lower it by about 8 meV per atom), grey Sn, N₂ molecules and F₂ molecules.", "No moments survive from a start with parallel spins.", "The band gap is direct, at Γ.", "In r²SCAN+rVV10, a gap as narrow as this crystal's is often half the real one, or less."]}, "run_times": {"relaxation_and_ground_state": ["The learned potential PET-MAD, first guess at the structure, which DFT may not use (10 atoms): 13 s on 4 vCPUs (AMD EPYC).", "r²SCAN+rVV10 single point, 5 runs (10 atoms): from 5 s (4×4×4 k-mesh, light settings) to 10 s (4×4×4 k-mesh, spin-polarised, light settings) on 4 vCPUs, summing to 38 s.", "r²SCAN+rVV10 relaxation (10 atoms, 4×4×4 k-mesh, 5 steps): 17 s on 4 vCPUs (Intel Xeon Platinum 8488C).", "r²SCAN+rVV10 single point with band energies, 4 runs (10 atoms, 5×5×5 k-mesh): from 5 s (bands at 2 k-points) to 12 s (bands at 32 k-points) on 4 vCPUs, summing to 29 s.", "r²SCAN+rVV10+SOC single point with band energies (10 atoms, 4×4×4 k-mesh, bands at 6 k-points): 13 s on 4 vCPUs (AMD EPYC 9R45).", "r²SCAN+rVV10+SOC single point with band energies (10 atoms, 4×4×4 k-mesh, with a search for the band edges over many further k-points): 6 s on 16 vCPUs (AMD EPYC).", "Together these used 8.9 vCPU-minutes."]}}